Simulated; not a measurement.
{"formula": "MgO", "crystal": "MgO", "space_group": "Fm-3m", "property": "how much a point defect lowers the lattice thermal conductivity", "of": {"defect": "As on Mg's site", "site": "4a (0, 0, 0)", "charge": 1, "unpaired_electrons": 0, "guest's_distance_from_that_site_in_r²SCAN_Å": 0.0, "masses_amu": {"As": 74.9, "Mg": 24.3}, "1e20_per_cm3_as_percent_of_the_atoms": 0.092}, "series": ["Defects on Mg's site in MgO, at a charge of +1, as scatterers of heat", "As on Mg's site in MgO, at each charge, as a scatterer of heat", "As on Mg's site in different crystals, at a charge of +1, as a scatterer of heat"], "method": {"programs": "VASP 6.6.1 for the forces, phono3py 4.13 for three-phonon scattering and the Boltzmann equation, FourPhonon 1.3 for four-phonon scattering, and our own scripts for the sum over the three lowest branches, isotope scattering (by Tamura's formula), relaxations, force constants and T-matrix", "steps": ["The defect's spin and starting structure were taken from a separate search of ours in VASP, among several structures. By that search's energies in r²SCAN, set against HSE06's band edges, this is its stable charge for Fermi levels from 2.44 to 5.37 eV above the valence-band top, in a gap of 6.54 eV.", "It was relaxed in r²SCAN in supercells of 64 and 216 sites, and from r²SCAN's structure in HSE06 and in PBEsol in 64, each at that method's own lattice constants, in a uniform background charge. Since one k-point can distort a defect in the small supercell, r²SCAN relaxed it there with 4 symmetric ones, and the force that one alone then leaves was taken out of the other two methods' relaxations. Its distances and stretching constants are given for the large supercell in r²SCAN, and for the small one in the other two.", "In each of those, force constants were calculated for the guest and its first neighbours, and for any far-moved or spin-bearing atoms and their neighbours, by moves of ±0.02 Å, with symmetry used for equivalent atoms. In r²SCAN's small supercell that was done for the nearest 19 atoms, out to about the second neighbours, and every method takes the outer ones' part from there. HSE06 and PBEsol take the change from the small supercell to the large one from r²SCAN. Further out, to about 8 Å, the change in the force constants comes from the defect's strain and the pure crystal's third-order constants.", "Each phonon's rate of scattering is the T-matrix's, which holds to all orders for one defect in an endless crystal (after Mingo and others, 2010). It's averaged over the defect's orientations, multiplied by the concentration, and added to the phonon's other rates. A rate that is given for a frequency is a weighted mean over the phonons within about 12% of it, each scaled to it as the fourth power (or within about 20% and as the square, for the pure crystal's). So near a sharp resonance it can be far from the rate at that very frequency. Mass and bonds interfere, so their separate parts don't add up to the whole. A resonance here is a frequency at which one scattering channel's phase shift rises through an odd multiple of π/2, where that channel scatters as strongly as it can. It may be sharp or very broad, and is counted only if the shift goes on by at least 0.1π before it falls back. The shifts are found with the crystal's spectrum smoothed over about 0.2% of its highest frequency, so a resonance that needs a sharper feature of that spectrum, such as a flat band's edge, isn't counted. In 200 tests on coarser grids of frequencies and wavevectors, 96% gave the same result within 3%. In the others the lowest resonance moved by up to 60%, or was found on only one grid.", "The pure crystal was relaxed in each method, at 0 K and with no thermal expansion. HSE06's was relaxed in r²SCAN with the hybrid's change in the forces and stress added, as found in a supercell of 64 atoms.", "Its harmonic force constants come from moving each atom by ±0.02 Å, in r²SCAN in a supercell of 216 atoms. HSE06's and PBEsol's are those, plus the method's own difference from r²SCAN in 64 atoms. Each supercell has one k-point, away from Γ, and a cutoff of 420 eV. The dipoles' long-range part has VASP's Born charges in PBEsol, and the electronic permittivity in r²SCAN from our DFT code. It's multiplied by 1.01 in HSE06 and 0.92 in PBEsol, as fitted to their distant force constants.", "Its third- and fourth-order constants were fitted to the forces in small, randomly shaken supercells, in r²SCAN and in PBEsol. HSE06 has no fit of its own. It takes r²SCAN's, with the third order multiplied by 0.98, the ratio of the two methods' cubic forces in one shaken supercell.", "The conductivity is the lattice's alone, with three-phonon, four-phonon and natural isotope scattering, and is a mean over directions unless one is named. Relaxation times were summed over a mesh of 29,791 wavevectors, except in the three lowest branches, which our own script summed over 6,000 distinct ones that crowd towards Γ. There the three- and four-phonon rates are interpolated, with the three-phonon ones near Γ calculated on meshes two and four times as fine. For longer waves than were calculated, both are taken to fall as the square of the frequency. What the full solution of the Boltzmann equation adds to the relaxation times' result was taken from a mesh of 9,261 wavevectors, and the tunnelling between branches was added."], "known_error": "This method missed our pass mark against measurements at 300 K. For 11 impurities that give few free carriers, r²SCAN's added thermal resistivity is typically off by a factor of 1.6, either way, where the mark was 1.5. The worst three are off by 2.5 to 3, and the conductivity itself typically by 22%. Of 21 pairs of their samples that differ clearly, 15 are in the right order. A twelfth impurity gave no result. No oxide is in that check. It's much worse for dopants that give free carriers. For five in Si, 3C-SiC and GaN, the measured added resistivity is typically four times r²SCAN's, and can be far more, probably because the carriers' own scattering is left out. So these values aren't those of a crystal with that many free carriers. The change in the force constants is cut off beyond the nearest atoms, in every method alike. Against r²SCAN's own forces for a frozen sound wave, on ten dopants, that put the bonds' part of the scattering off by about 10% in the middle of the acoustic band, and by a typical factor of 1.5 (2.7 at worst) at the lowest frequencies tested, either way. Against published calculations of 12 defects, r²SCAN's added resistivity is within 40% for nine. For three shallow dopants it's about two to four times smaller than theirs, which we haven't explained."}, "results": {"r²SCAN": {"mean_conductivity_at_300_K_without_free_carriers_W_per_m_K": {"pure": 50.4, "1e17 per cm³": 50.3, "1e18 per cm³": 50.2, "1e19 per cm³": 48.9, "1e20 per cm³": 40.0, "1e21 per cm³": 19.5}, "defects_per_cm3_that_lower_it_by": {"a tenth": 3.9e+19, "half": 5.3e+20}, "with_1e20_defects_per_cm3": {"fall_at_300_K_percent": 21, "added_thermal_resistivity_at_300_K_m_K_per_kW": 5.2, "conductivity_at_300_K_with_part_of_the_scattering_W_per_m_K": {"the change of mass alone": 42.1, "the change of the bonds alone": 44.0}, "other_conductivities_W_per_m_K": {"at 200 K": {"pure": 81.8, "with_defects": 57.5}, "at 400 K": {"pure": 36.0, "with_defects": 30.5}, "at 600 K": {"pure": 22.3, "with_defects": 20.1}, "with boundaries that limit free paths to 20 nm, at 300 K": {"pure": 19.7, "with_defects": 17.0}, "with boundaries that limit free paths to 100 nm, at 300 K": {"pure": 32.9, "with_defects": 26.4}, "with boundaries that limit free paths to 1000 nm, at 300 K": {"pure": 44.2, "with_defects": 34.6}}, "below_which_half_of_the_heat_is_carried_by_relaxation_times_at_300_K": {"frequency_THz": {"pure": 6.9}, "free_path_nm": {"pure": 33}}, "mean_scattering_rates_of_phonons_at_300_K_per_ns": {"2 THz": {"by_the_defects": 0.49, "by_their_mass_alone": 0.5, "by_their_bonds_alone": 0.042, "in_the_pure_crystal": 55}, "3 THz": {"by_the_defects": 5.2, "by_their_mass_alone": 4.0, "by_their_bonds_alone": 0.29, "in_the_pure_crystal": 140}, "4 THz": {"by_the_defects": 170, "by_their_mass_alone": 28, "by_their_bonds_alone": 1.7, "in_the_pure_crystal": 300}, "6 THz": {"by_the_defects": 69, "by_their_mass_alone": 160, "by_their_bonds_alone": 150, "in_the_pure_crystal": 330}, "8 THz": {"by_the_defects": 82, "by_their_mass_alone": 35, "by_their_bonds_alone": 64, "in_the_pure_crystal": 370}, "12 THz": {"by_the_defects": 130, "by_their_mass_alone": 19, "by_their_bonds_alone": 130, "in_the_pure_crystal": 540}}}, "lowest_resonance": {"frequency_THz": 4.4}, "the_guest's_neighbours": [{"to": "6 O", "distance_Å": 2.14, "stretching_constant_eV_per_Å2": 0.8}], "Mg's_neighbours_in_the_pure_crystal": [{"to": "6 O", "distance_Å": 2.1, "stretching_constant_eV_per_Å2": 1.4}], "principal_stiffnesses_against_moving_that_atom_alone_eV_per_Å2": {"As": [14.9, 14.9, 14.9], "Mg in the pure crystal": [12.3, 12.3, 12.3]}}, "HSE06": {"mean_conductivity_at_300_K_without_free_carriers_W_per_m_K": {"pure": 51.2, "1e17 per cm³": 51.2, "1e18 per cm³": 51.1, "1e19 per cm³": 49.8, "1e20 per cm³": 41.0, "1e21 per cm³": 19.9}, "defects_per_cm3_that_lower_it_by": {"a tenth": 4.1e+19, "half": 5.4e+20}, "with_1e20_defects_per_cm3": {"fall_at_300_K_percent": 20, "added_thermal_resistivity_at_300_K_m_K_per_kW": 4.9, "conductivity_at_300_K_with_part_of_the_scattering_W_per_m_K": {"the change of mass alone": 42.8, "the change of the bonds alone": 44.6}, "other_conductivities_W_per_m_K": {"at 200 K": {"pure": 83.3, "with_defects": 59.2}, "at 400 K": {"pure": 36.7, "with_defects": 31.2}, "at 600 K": {"pure": 22.6, "with_defects": 20.5}, "with boundaries that limit free paths to 20 nm, at 300 K": {"pure": 19.8, "with_defects": 17.2}, "with boundaries that limit free paths to 100 nm, at 300 K": {"pure": 33.2, "with_defects": 26.9}, "with boundaries that limit free paths to 1000 nm, at 300 K": {"pure": 44.8, "with_defects": 35.4}}, "below_which_half_of_the_heat_is_carried_by_relaxation_times_at_300_K": {"frequency_THz": {"pure": 6.8}, "free_path_nm": {"pure": 34}}, "mean_scattering_rates_of_phonons_at_300_K_per_ns": {"2 THz": {"by_the_defects": 0.56, "by_their_mass_alone": 0.51, "by_their_bonds_alone": 0.034, "in_the_pure_crystal": 53}, "3 THz": {"by_the_defects": 9.2, "by_their_mass_alone": 4.1, "by_their_bonds_alone": 0.39, "in_the_pure_crystal": 130}, "4 THz": {"by_the_defects": 360, "by_their_mass_alone": 29, "by_their_bonds_alone": 4.2, "in_the_pure_crystal": 290}, "6 THz": {"by_the_defects": 60, "by_their_mass_alone": 160, "by_their_bonds_alone": 130, "in_the_pure_crystal": 330}, "8 THz": {"by_the_defects": 80, "by_their_mass_alone": 34, "by_their_bonds_alone": 59, "in_the_pure_crystal": 370}, "12 THz": {"by_the_defects": 140, "by_their_mass_alone": 20, "by_their_bonds_alone": 140, "in_the_pure_crystal": 540}}}, "lowest_resonance": {"frequency_THz": 4.0}, "the_guest's_neighbours": [{"to": "6 O", "stretching_constant_eV_per_Å2": 0.0}], "Mg's_neighbours_in_the_pure_crystal": [{"to": "6 O", "distance_Å": 2.1, "stretching_constant_eV_per_Å2": 1.3}], "principal_stiffnesses_against_moving_that_atom_alone_eV_per_Å2": {"As": [15.1, 15.1, 15.1], "Mg in the pure crystal": [12.3, 12.3, 12.3]}}, "PBEsol": {"mean_conductivity_at_300_K_without_free_carriers_W_per_m_K": {"pure": 50.5, "1e17 per cm³": 50.5, "1e18 per cm³": 50.4, "1e19 per cm³": 48.8, "1e20 per cm³": 39.3, "1e21 per cm³": 18.9}, "defects_per_cm3_that_lower_it_by": {"a tenth": 3.4e+19, "half": 4.8e+20}, "with_1e20_defects_per_cm3": {"fall_at_300_K_percent": 22, "added_thermal_resistivity_at_300_K_m_K_per_kW": 5.7, "conductivity_at_300_K_with_part_of_the_scattering_W_per_m_K": {"the change of mass alone": 42.1, "the change of the bonds alone": 43.8}, "other_conductivities_W_per_m_K": {"at 200 K": {"pure": 81.1, "with_defects": 55.6}, "at 400 K": {"pure": 36.2, "with_defects": 30.1}, "at 600 K": {"pure": 22.3, "with_defects": 19.9}, "with boundaries that limit free paths to 20 nm, at 300 K": {"pure": 20.0, "with_defects": 17.1}, "with boundaries that limit free paths to 100 nm, at 300 K": {"pure": 33.5, "with_defects": 26.4}, "with boundaries that limit free paths to 1000 nm, at 300 K": {"pure": 44.8, "with_defects": 34.3}}, "below_which_half_of_the_heat_is_carried_by_relaxation_times_at_300_K": {"frequency_THz": {"pure": 6.9}, "free_path_nm": {"pure": 30}}, "mean_scattering_rates_of_phonons_at_300_K_per_ns": {"2 THz": {"by_the_defects": 0.54, "by_their_mass_alone": 0.56, "by_their_bonds_alone": 0.089, "in_the_pure_crystal": 55}, "3 THz": {"by_the_defects": 4.1, "by_their_mass_alone": 4.5, "by_their_bonds_alone": 0.43, "in_the_pure_crystal": 150}, "4 THz": {"by_the_defects": 49, "by_their_mass_alone": 34, "by_their_bonds_alone": 1.5, "in_the_pure_crystal": 290}, "6 THz": {"by_the_defects": 92, "by_their_mass_alone": 140, "by_their_bonds_alone": 38, "in_the_pure_crystal": 310}, "8 THz": {"by_the_defects": 84, "by_their_mass_alone": 30, "by_their_bonds_alone": 77, "in_the_pure_crystal": 350}, "12 THz": {"by_the_defects": 140, "by_their_mass_alone": 18, "by_their_bonds_alone": 130, "in_the_pure_crystal": 550}}}, "lowest_resonance": {"frequency_THz": 4.8}, "the_guest's_neighbours": [{"to": "6 O", "stretching_constant_eV_per_Å2": 0.9}], "Mg's_neighbours_in_the_pure_crystal": [{"to": "6 O", "distance_Å": 2.1, "stretching_constant_eV_per_Å2": 1.3}], "principal_stiffnesses_against_moving_that_atom_alone_eV_per_Å2": {"As": [15.0, 15.0, 15.0], "Mg in the pure crystal": [11.8, 11.8, 11.8]}}}, "structure": {"host": {"cell_in_Å": {"r²SCAN": {"a": 4.193}, "HSE06": {"a": 4.197}, "PBEsol": {"a": 4.208}}, "sites_in_r²SCAN": [["Mg", "4a", 0.0, 0.0, 0.0], ["O", "4b", 0.5, 0.5, 0.5]], "starting_structure": "a measured one from the Crystallography Open Database"}, "the_guest's_place_in_r²SCAN_as_fractions_of_the_cell": [0.0, 0.0, 0.0], "nearby_atoms_in_r²SCAN_in_Å_from_the_guest_with_x_along_a_and_y_in_the_plane_of_a_and_b": [["As", 0.0, 0.0, 0.0], ["O", 0.0, 0.0, 2.14], ["O", 0.0, 2.14, 0.0], ["O", -2.14, 0.0, 0.0], ["O", 2.14, 0.0, 0.0], ["O", 0.0, -2.14, 0.0], ["O", 0.0, 0.0, -2.14], ["Mg", 2.13, 2.13, 0.0], ["Mg", -2.13, -2.13, 0.0], ["Mg", -2.13, 0.0, -2.13], ["Mg", 0.0, 2.13, -2.13], ["Mg", 2.13, 0.0, 2.13], ["Mg", 0.0, -2.13, 2.13], ["Mg", 2.13, -2.13, 0.0], ["Mg", 0.0, -2.13, -2.13], ["Mg", 2.13, 0.0, -2.13], ["Mg", -2.13, 2.13, 0.0], ["Mg", -2.13, 0.0, 2.13], ["Mg", 0.0, 2.13, 2.13]]}, "notes": {"on all the methods": ["These values are for this defect alone, spread at random, with no clusters or precipitates. The higher concentrations may be far more than the crystal can dissolve.", "A charged defect comes with free carriers or with other defects that balance its charge, and their own scattering is left out, as is any heat that carriers conduct. For a shallow dopant, the free carriers can scatter more than the dopant does.", "The charge's pull on the ions is included only within the supercell. In 16 tests in r²SCAN, carrying it on to 11 Å by Coulomb's law typically raised the added resistivity by about 10% (from −4 to +21%), so it's probably a little low here, unless other charges screen that pull. The rates at the lowest frequencies typically rose by half, and at most nearly threefold, while some others fell. In 56 more tests it moved the lowest resonance by over 10% in about a tenth, and at most by a factor of two.", "Spin–orbit coupling is left out.", "In r²SCAN, the added resistivity at 1e20 per cm³ changes by 0.77% without the finest mesh of wavevectors, by relaxation times, and by 0.51% if the second neighbours' own force constants come from the strain alone.", "The pure crystal's own force constants and scattering rates were calculated once beforehand, in 138 core-hours, which the runs below leave out.", "VASP prints its BRMIX warning once in a charged cell's first, rough run, since that starts from neutral atoms' density. That one is harmless."]}, "run_times": ["r²SCAN relaxation in VASP, 2 runs (64 to 216 atoms): 323 to 1,613 s each on 32 vCPUs (AMD EPYC).", "r²SCAN relaxation in VASP (64 atoms): 62 s on 16 vCPUs (Intel Xeon).", "r²SCAN force constants in VASP (64 atoms): 550 s on 16 vCPUs (AMD EPYC).", "the change in the force constants, and the supercell's stability, 4 runs: 1 to 3 s each on 4 vCPUs (AMD EPYC, Intel Xeon).", "r²SCAN force constants in VASP (216 atoms): 2,462 s on 32 vCPUs (AMD EPYC).", "the T-matrix, and the Boltzmann equation in phono3py, 3 runs: 273 to 435 s each on 16 vCPUs (AMD EPYC, Intel Xeon).", "the scattering's phase shifts, for any resonances, 3 runs: 63 to 108 s each on 16 vCPUs (AMD EPYC).", "HSE06 relaxation in VASP (64 atoms): 272 s on 16 vCPUs (AMD EPYC).", "HSE06 force constants in VASP (64 atoms): 872 s on 16 vCPUs (AMD EPYC).", "PBEsol relaxation in VASP (64 atoms): 58 s on 16 vCPUs (AMD EPYC).", "PBEsol force constants in VASP (64 atoms): 181 s on 16 vCPUs (AMD EPYC)."]}